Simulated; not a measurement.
{"formula": "SrCaF4", "space_group": "R-3m", "property": "lattice thermal conductivity", "of": {"temperature_K": 600}, "method": {"name": "the phonons' Boltzmann equation with three-phonon, four-phonon and isotope scattering, and wave-like tunnelling between branches, on forces from r²SCAN", "program": "The DFT code, phono3py 4.13 and FourPhonon 1.3, with our own scripts for the force constants", "known_error": "In our tests near 300 K, some in PBEsol, crystals that were too anharmonic for this method or had imaginary modes came out at 0.3 to 4 times the measured value."}, "notes": ["Sr and Ca are ordered here on sites with like surroundings, over which a real sample may mix them at random. The conductivity is the ordered model's. Scattering by disorder is left out, so the disordered alloy's may be several times lower, above all where it mixes unlike masses.", "An element's sites are numbered in the order in which the structure lists them.", "Wavevectors q are in the reciprocal axes of the conventional cell.", "The remaining notes are on the crystal's structure and ground state.", "The gap of a halide in r²SCAN is typically 25 to 35% too narrow, by our tests."], "caution": "Some of these results are doubtful; see the notes after them.", "values": {"conductivity_W_per_m_K": null}, "structure": {"cell": {"a": 3.979, "c": 19.408}, "sites": [["Sr", "3a", 0, 0, 0], ["Ca", "3b", 0, 0, 0.5], ["F", "6c", 0, 0, 0.1292], ["F", "6c", 0, 0, 0.3794]], "relaxed_in": "r²SCAN", "starting_structure": "a calculated one from the Alexandria database"}, "ground_state": {"method": "r²SCAN", "program": "dft", "energy_above_hull_meV_per_atom": 15, "magnetic_order": "none"}, "notes_on_the_results": {"notes": ["The conductivity isn't settled, since at 600 K the calculated widths of its phonons are on average 8.1% of their frequencies, and we trust this perturbation theory only up to 8%. The fitted force constants give no imaginary phonon.", "The solution itself came to 2.65 W/(m K), as a mean over directions. That and the figures below may be far off, and count as no values. In our tests, crystals that were too anharmonic mostly came out at 0.4 to 0.9 times their measured conductivities, but CuI at 4 times. The force constants were fitted to the forces in 124 randomly displaced supercells, with Born charges found by perturbation theory with r²SCAN.", "By direction, the solution came to 2.66 W/(m K) in the plane of a and b, and 2.61 along c.", "The heat capacity is 2.72 MJ/(m³ K). In displacements as large as classical thermal motion's, the cubic forces are 29% of the harmonic ones. The strongest bonds set that figure, which says little of a loosely held atom. Over all the modes, most of which carry little heat, the phonons' widths are on average 8.1% of their frequencies. Four-phonon collisions make 15% of the scattering of those that carry the heat.", "Half of the heat is carried by phonons below 75 cm⁻¹, and nine tenths below 248, in a spectrum that reaches 442. Half is carried by free paths of over 7.1 nm, in modes that hold 1.3% of the heat capacity. Half is carried by phonons that are faster than 3.0 km/s, and half by those that live longer than 2.2 ps. These medians follow whichever modes still carry the heat, so more scattering can raise them.", "By frequency, in steps of 50 cm⁻¹ from zero, the shares of the heat are 31, 33, 17, 5, 4 and 7%, with 3% above 300. By branch, counted from the lowest at each wavevector, the first 6 carry 19, 33, 24, 4, 5 and 2%, and the other 12 together 14%.", "These are the 8 modes with the largest shares of the heat on this mesh of 2,025 wavevectors, each with its number of equivalent wavevectors, its frequency, speed and lifetime, and their joint share: branch 2 at q = (1/15, 0, 0), ×6, 22 cm⁻¹, 3.4 km/s, 29 ps, 4.1%; branch 3 at q = (1/15, 0, 0), ×6, 37 cm⁻¹, 5.7 km/s, 8.9 ps, 3.5%; branch 3 at q = (1/15, 0, 1/3), ×6, 52 cm⁻¹, 5.9 km/s, 8.8 ps, 3.1%; branch 2 at q = (0, 1/15, 1/3), ×6, 29 cm⁻¹, 3.4 km/s, 19 ps, 2.2%; branch 1 at q = (1/15, 0, 0), ×6, 19 cm⁻¹, 3.0 km/s, 18 ps, 2.0%; branch 2 at q = (0, 0, 1/3), ×2, 19 cm⁻¹, 3.3 km/s, 42 ps, 1.8%; branch 1 at q = (0, 0, 1/3), ×2, 19 cm⁻¹, 3.3 km/s, 42 ps, 1.8%; branch 3 at q = (0, 1/15, 1/3), ×6, 49 cm⁻¹, 5.6 km/s, 4.9 ps, 1.6%. The modes nearest Γ also stand for the longer waves that the mesh misses, so their shares, and those of the lowest frequencies, depend on the mesh. The four-phonon rates are sampled at random, so the lifetime and share of a mode that is scattered mostly that way can be far off.", "It would be 18% higher without four-phonon scattering, the same with one isotope of each element, and the same by relaxation times, which treat every collision as resisting the flow. Tunnelling between modes gives 19% of it, or 0.51 W/(m K), which is left out of the shares of the heat above. Our own correction for the longest sound waves, which phono3py's mesh samples poorly, gives 8% of the conductivity. In grains of 100 nm, whose walls scatter every phonon, it is 2.29 W/(m K), or 86% as much. That includes 0.51 W/(m K) of tunnelling, which was calculated again with the walls' scattering added to the modes' widths. Of the heat in those grains, tunnelling aside, half is carried below 90 cm⁻¹ and nine tenths below 260, and the lowest three branches carry 71%. With tunnelling, the conductivity within such a grain is 2.34 W/(m K) along a, 2.34 along b and 2.19 along c. Tunnelling isn't calculated again for the mean values without four-phonon scattering and with one isotope of each element, but is held at 0.51 W/(m K).", "By the fitted force constants, the lowest optical mode at Γ is 118 cm⁻¹, moving the atoms mostly perpendicular to c, with 44% of its kinetic energy on Ca, 36% on Sr and 20% on F (17% on F1); and the lowest mode of the waves that double the cell, at q = (0, 0, 3/2), is 72 cm⁻¹, moving the atoms mostly perpendicular to c, with 77% of its kinetic energy on Sr and 23% on F (22% on F2). A mode can be low because its atoms are heavy, so these shares needn't show which atom is held most loosely.", "At 600 K its phonons are strongly damped. Heat then also shifts their frequencies, which is left out, and can change the value by a third or more.", "A separate calculation of its harmonic spectrum, by frozen waves, found no imaginary mode at its own wavevectors."]}, "run_times": {"this_property": ["Drawing of randomly displaced supercells: 1 s on 4 vCPUs (AMD EPYC).", "r²SCAN single point, 128 runs: from 6 s (18 atoms, 12 k-points) to 21 s (30 atoms, 15 k-points) on 4 vCPUs (AMD EPYC), summing to 23 min.", "r²SCAN DFPT permittivity and Born charges with their ground state (6 atoms, 108 k-points, further k-points of its own for the field's response): 12 s on 4 vCPUs (AMD EPYC).", "phono3py and FourPhonon, phonon Boltzmann transport with three-phonon scattering and randomly sampled four-phonon processes, after a fit of force constants to given forces (6 atoms, 2,025 three-phonon q-points): 2.2 min on 16 vCPUs (Intel Xeon).", "Together these used 2.2 vCPU-hours."]}}